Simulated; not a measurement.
{"formula": "RbNd2CuS4", "space_group": "Cmcm", "property": "band gap", "method": {"name": "HSE06, without phonons or spin–orbit coupling", "program": "our DFT code", "known_error": "In our tests on 80 compounds of Cu or Ag, HSE06 missed the measured gap by 0.35 eV on average, and was usually too narrow."}, "notes": ["Real 4f levels can lie within the gap, and absorb light below it.", "Coordinates of k are in the reciprocal axes of the conventional cell.", "The remaining notes are on the crystal's structure and ground state.", "Nd is calculated as trivalent, with its 4f electrons held in the core, so their moment and levels are left out. Its PAW file is pslibrary's, regenerated with an added f projector that was set by agreement with VASP."], "values": {"band_gap_eV": 1.83, "gap_type": "indirect", "valence_top_at": "Γ", "conduction_bottom_at": "zone-boundary point k = (0, 1, 0)", "least_direct_gap_eV": 1.9, "least_direct_gap_at": "zone-boundary point k = (0, 1, 0)"}, "structure": {"cell": {"a": 4.088, "b": 14.112, "c": 14.05}, "sites": [["Rb", "4c", 0, 0.1054, 0.25], ["Nd", "8f", 0, 0.3653, 0.0612], ["Cu", "4c", 0, 0.8347, 0.25], ["S", "4a", 0, 0, 0], ["S", "4c", 0, 0.4234, 0.25], ["S", "8f", 0, 0.2606, 0.6135]], "relaxed_in": "r²SCAN", "starting_structure": "a measured one from the Crystallography Open Database"}, "ground_state": {"method": "r²SCAN", "program": "our DFT code", "energy_above_hull_meV_per_atom": 0, "band_gap_eV": 1.08, "magnetic_order_without_4f_moments": "none"}, "run_times": {"this_property": ["Our DFT code, HSE06 single point with band energies (16 atoms, 40 k-points, bands at 2 k-points): 1.7 min on 32 vCPUs (AMD EPYC)."]}}